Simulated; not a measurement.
{"series": "Be in conducting carbides, on a metal's site", "what_changes": "the host", "about": "These values are gathered from the members' own records, and the series may have further members that aren't given here. A pair of members is compared in the methods that have both. The methods disagree on it if two put it in opposite orders, each by more than any stated margin, and it's otherwise too close to tell if one is within that margin. Signs are counted likewise. A percentage is null where the mean size is within the margin. Agreement between methods doesn't show that they're right.", "quantities": [{"quantity": "the solution energy from the guest's element, with the replaced atom going to its own pure element, in eV", "methods_and_checks": [{"for": ["TiC (Ti site)", "Ti₂AlC (Al site)", "Ti₂AlC (Ti site)", "Ti₃SiC₂ (Ti site)", "V₂AlC (Al site)", "V₂AlC (V site)", "ZrC (Zr site)", "NbC (Nb site)", "Mo₂C (Mo site)", "hexagonal MoC (Mo site)", "HfC (Hf site)", "TaC (Ta site)", "Ta₂AlC (Al site)", "Ta₂AlC (Ta site)", "Ta₂C (Ta site)", "WC (W site)", "W₂C (W site)"], "about": "Calculated in the DFT code at 0 K, at r²SCAN's structures, which began from a learned potential's search. The other methods are single points. These solution energies haven't been checked against measurements."}, {"for": ["VC (V site)"], "about": "The other methods are single points. These solution energies haven't been checked against measurements."}], "members": [{"member": "TiC (Ti site)", "r²SCAN": 5.33, "PBEsol": 5.06, "RPBE": 4.63, "optB86b-vdW": 5.21}, {"member": "Ti₂AlC (Al site)", "r²SCAN": 1.63, "PBEsol": 1.63, "RPBE": 1.54, "optB86b-vdW": 1.6}, {"member": "Ti₂AlC (Ti site)", "r²SCAN": 2.96, "PBEsol": 2.89, "RPBE": 2.74, "optB86b-vdW": 2.8}, {"member": "Ti₃SiC₂ (Ti site)", "r²SCAN": 3.03, "PBEsol": 3.04, "RPBE": 2.78, "optB86b-vdW": 2.9}, {"member": "VC (V site)"}, {"member": "V₂AlC (Al site)", "r²SCAN": 1.03, "PBEsol": 1.0, "RPBE": 0.95, "optB86b-vdW": 0.99}, {"member": "V₂AlC (V site)", "r²SCAN": 2.07, "PBEsol": 2.07, "RPBE": 1.94, "optB86b-vdW": 1.98}, {"member": "ZrC (Zr site)", "r²SCAN": 6.56, "PBEsol": 6.49, "RPBE": 6.08, "optB86b-vdW": 6.35}, {"member": "NbC (Nb site)", "note": "Its own record lists a doubt.", "r²SCAN": 3.16, "PBEsol": 3.39, "RPBE": 3.03, "optB86b-vdW": 3.21}, {"member": "Mo₂C (Mo site)", "r²SCAN": 1.26, "PBEsol": 1.37, "RPBE": 1.24, "optB86b-vdW": 1.29}, {"member": "hexagonal MoC (Mo site)", "r²SCAN": 4.21, "PBEsol": 4.2, "RPBE": 3.9, "optB86b-vdW": 4.1}, {"member": "HfC (Hf site)", "r²SCAN": 6.54, "PBEsol": 6.47, "RPBE": 6.05, "optB86b-vdW": 6.31}, {"member": "TaC (Ta site)", "r²SCAN": 2.7, "PBEsol": 3.05, "RPBE": 2.65, "optB86b-vdW": 2.84}, {"member": "Ta₂AlC (Al site)", "r²SCAN": 1.07, "PBEsol": 1.08, "RPBE": 0.99, "optB86b-vdW": 1.04}, {"member": "Ta₂AlC (Ta site)", "r²SCAN": 2.37, "PBEsol": 2.38, "RPBE": 2.19, "optB86b-vdW": 2.27}, {"member": "Ta₂C (Ta site)", "r²SCAN": 3.34, "PBEsol": 3.39, "RPBE": 3.22, "optB86b-vdW": 3.29}, {"member": "WC (W site)", "note": "Its own record lists a doubt.", "r²SCAN": 4.7, "PBEsol": 4.69, "RPBE": 4.36, "optB86b-vdW": 4.57}, {"member": "W₂C (W site)", "r²SCAN": 0.71, "PBEsol": 0.88, "RPBE": 0.72, "optB86b-vdW": 0.79}]}, {"quantity": "the migration barrier of the guest and a vacancy as a pair, along the easiest direction, in eV", "methods_and_checks": [{"for": ["TiC (Ti site)", "Ti₂AlC (Al site)", "V₂AlC (Al site)", "ZrC (Zr site)", "NbC (Nb site)", "Mo₂C (Mo site)", "hexagonal MoC (Mo site)", "HfC (Hf site)", "TaC (Ta site)", "Ta₂AlC (Al site)", "Ta₂C (Ta site)", "WC (W site)", "W₂C (W site)"], "about": "Calculated in the DFT code at 0 K, at r²SCAN's structures, which began from a learned potential's search. The other methods are single points. In compounds, activation energies were on average 51% off the measured ones, and 9 of 10 were too high. That misses our mark for the values."}, {"for": ["VC (V site)"], "about": "The other methods are single points. In compounds, activation energies were on average 51% off the measured ones, and 9 of 10 were too high. That misses our mark for the values."}], "members": [{"member": "TiC (Ti site)", "note": "Its own record lists a doubt.", "r²SCAN": 4.85, "PBEsol": 4.8, "RPBE": 4.33, "optB86b-vdW": 4.7}, {"member": "Ti₂AlC (Al site)", "r²SCAN": 0.88, "PBEsol": 0.89, "RPBE": 0.83, "optB86b-vdW": 0.82}, {"member": "VC (V site)"}, {"member": "V₂AlC (Al site)", "r²SCAN": 0.88, "PBEsol": 0.83, "RPBE": 0.78, "optB86b-vdW": 0.79}, {"member": "ZrC (Zr site)", "note": "Its own record lists a doubt.", "r²SCAN": 4.28, "PBEsol": 4.3, "RPBE": 4.13, "optB86b-vdW": 3.98}, {"member": "NbC (Nb site)", "note": "Its own record lists a doubt.", "r²SCAN": 3.24, "PBEsol": 3.07, "RPBE": 2.94, "optB86b-vdW": 3.16}, {"member": "Mo₂C (Mo site)", "r²SCAN": 2.45, "PBEsol": 2.47, "RPBE": 2.39, "optB86b-vdW": 2.34}, {"member": "hexagonal MoC (Mo site)", "r²SCAN": 2.53, "PBEsol": 2.54, "RPBE": 2.39, "optB86b-vdW": 2.57}, {"member": "HfC (Hf site)", "note": "Its own record lists a doubt.", "r²SCAN": 3.88, "PBEsol": 3.68, "RPBE": 3.62, "optB86b-vdW": 3.74}, {"member": "TaC (Ta site)", "note": "Its own record lists a doubt.", "r²SCAN": 4.13, "PBEsol": 4.32, "RPBE": 3.96, "optB86b-vdW": 4.17}, {"member": "Ta₂AlC (Al site)", "r²SCAN": 0.69, "PBEsol": 0.71, "RPBE": 0.67, "optB86b-vdW": 0.68}, {"member": "Ta₂C (Ta site)", "r²SCAN": 3.39, "PBEsol": 3.38, "RPBE": 3.24, "optB86b-vdW": 3.21}, {"member": "WC (W site)", "note": "Its own record lists a doubt.", "r²SCAN": 3.37, "PBEsol": 3.6, "RPBE": 3.33, "optB86b-vdW": 3.41}, {"member": "W₂C (W site)", "r²SCAN": 2.54, "PBEsol": 2.52, "RPBE": 2.44, "optB86b-vdW": 2.4}]}, {"quantity": "the activation energy at a fixed concentration of vacancies, in eV", "methods_and_checks": [{"for": ["TiC (Ti site)", "Ti₂AlC (Al site)", "V₂AlC (Al site)", "ZrC (Zr site)", "NbC (Nb site)", "Mo₂C (Mo site)", "hexagonal MoC (Mo site)", "HfC (Hf site)", "TaC (Ta site)", "Ta₂AlC (Al site)", "Ta₂C (Ta site)", "WC (W site)", "W₂C (W site)"], "about": "Calculated in the DFT code at 0 K, at r²SCAN's structures, which began from a learned potential's search. The other methods are single points. In compounds, activation energies were on average 51% off the measured ones, and 9 of 10 were too high. That misses our mark for the values."}, {"for": ["VC (V site)"], "about": "The other methods are single points. In compounds, activation energies were on average 51% off the measured ones, and 9 of 10 were too high. That misses our mark for the values."}], "members": [{"member": "TiC (Ti site)", "note": "Its own record lists a doubt.", "r²SCAN": 3.5, "PBEsol": 3.64, "RPBE": 3.39, "optB86b-vdW": 3.32}, {"member": "Ti₂AlC (Al site)", "r²SCAN": 0.83, "PBEsol": 0.83, "RPBE": 0.78, "optB86b-vdW": 0.78}, {"member": "VC (V site)"}, {"member": "V₂AlC (Al site)", "r²SCAN": 0.95, "PBEsol": 0.91, "RPBE": 0.85, "optB86b-vdW": 0.86}, {"member": "ZrC (Zr site)", "note": "Its own record lists a doubt.", "r²SCAN": 1.58, "RPBE": 1.67}, {"member": "NbC (Nb site)", "note": "Its own record lists a doubt.", "r²SCAN": 3.38, "PBEsol": 3.22, "RPBE": 3.1, "optB86b-vdW": 3.31}, {"member": "Mo₂C (Mo site)", "r²SCAN": 2.13, "PBEsol": 2.18, "RPBE": 2.11, "optB86b-vdW": 2.06}, {"member": "hexagonal MoC (Mo site)", "r²SCAN": 1.96, "PBEsol": 2.26, "RPBE": 1.99, "optB86b-vdW": 2.15}, {"member": "HfC (Hf site)", "note": "Its own record lists a doubt.", "r²SCAN": 1.6}, {"member": "TaC (Ta site)", "note": "Its own record lists a doubt.", "r²SCAN": 4.22, "PBEsol": 4.4, "RPBE": 4.05, "optB86b-vdW": 4.25}, {"member": "Ta₂AlC (Al site)", "r²SCAN": 0.76, "PBEsol": 0.76, "RPBE": 0.72, "optB86b-vdW": 0.74}, {"member": "Ta₂C (Ta site)", "r²SCAN": 2.42, "PBEsol": 2.35, "RPBE": 2.24, "optB86b-vdW": 2.24}, {"member": "WC (W site)", "note": "Its own record lists a doubt.", "r²SCAN": 2.28, "PBEsol": 2.53, "RPBE": 2.28, "optB86b-vdW": 2.42}, {"member": "W₂C (W site)", "r²SCAN": 2.4, "PBEsol": 2.4, "RPBE": 2.33, "optB86b-vdW": 2.3}]}, {"quantity": "the binding energy of the lowest pair of the guest and a vacancy, positive where they attract, in eV", "methods_and_checks": [{"for": ["TiC (Ti site)", "Ti₂AlC (Al site)", "V₂AlC (Al site)", "ZrC (Zr site)", "NbC (Nb site)", "Mo₂C (Mo site)", "hexagonal MoC (Mo site)", "HfC (Hf site)", "TaC (Ta site)", "Ta₂AlC (Al site)", "Ta₂C (Ta site)", "WC (W site)", "W₂C (W site)"], "about": "Calculated in the DFT code at 0 K, at r²SCAN's structures, which began from a learned potential's search. The other methods are single points. In compounds, activation energies were on average 51% off the measured ones, and 9 of 10 were too high. That misses our mark for the values."}, {"for": ["VC (V site)"], "about": "The other methods are single points. In compounds, activation energies were on average 51% off the measured ones, and 9 of 10 were too high. That misses our mark for the values."}], "members": [{"member": "TiC (Ti site)", "note": "Its own record lists a doubt.", "PBEsol": 1.16, "RPBE": 0.94, "optB86b-vdW": 1.38}, {"member": "Ti₂AlC (Al site)", "r²SCAN": 0.05, "PBEsol": 0.05, "RPBE": 0.05, "optB86b-vdW": 0.03}, {"member": "VC (V site)"}, {"member": "V₂AlC (Al site)", "r²SCAN": -0.07, "PBEsol": -0.07, "RPBE": -0.07, "optB86b-vdW": -0.07}, {"member": "ZrC (Zr site)", "note": "Its own record lists a doubt.", "r²SCAN": 2.7, "PBEsol": 2.62, "RPBE": 2.46, "optB86b-vdW": 2.51}, {"member": "NbC (Nb site)", "note": "Its own record lists a doubt.", "r²SCAN": -0.14, "PBEsol": -0.15, "RPBE": -0.16, "optB86b-vdW": -0.15}, {"member": "Mo₂C (Mo site)", "r²SCAN": 0.32, "PBEsol": 0.29, "RPBE": 0.28, "optB86b-vdW": 0.28}, {"member": "hexagonal MoC (Mo site)", "r²SCAN": 0.56, "PBEsol": 0.28, "RPBE": 0.4, "optB86b-vdW": 0.41}, {"member": "HfC (Hf site)", "note": "Its own record lists a doubt.", "r²SCAN": 2.27, "PBEsol": 2.35, "RPBE": 2.19, "optB86b-vdW": 2.29}, {"member": "TaC (Ta site)", "note": "Its own record lists a doubt.", "r²SCAN": -0.1, "PBEsol": -0.08, "RPBE": -0.09, "optB86b-vdW": -0.08}, {"member": "Ta₂AlC (Al site)", "r²SCAN": -0.07, "PBEsol": -0.06, "RPBE": -0.06, "optB86b-vdW": -0.06}, {"member": "Ta₂C (Ta site)", "r²SCAN": 0.97, "PBEsol": 1.03, "RPBE": 1.01, "optB86b-vdW": 0.97}, {"member": "WC (W site)", "note": "Its own record lists a doubt.", "r²SCAN": 1.09, "PBEsol": 1.07, "RPBE": 1.05, "optB86b-vdW": 0.99}, {"member": "W₂C (W site)", "r²SCAN": 0.15, "PBEsol": 0.13, "RPBE": 0.11, "optB86b-vdW": 0.1}]}]}